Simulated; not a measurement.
{"reaction": "AlEt3 + NH3 → AlEt2(NH2) + C2H6", "what": "Exchange of Et in triethylaluminium with NH3, in the gas", "ligands": {"Et": "ethyl", "NH2": "amido"}, "about": "Each species is calculated as one uncharged molecule in vacuum, in its lowest form found, whatever its form in a real solid, liquid or vapour. Molecules are chosen to fill series, and some have never been made.", "series": ["Exchange of Et in MEt3 with NH3, in the gas", "Exchange of X in AlX3 with NH3, in the gas", "Exchange of Et in AlEt3 with a co-reactant, in the gas"], "method": {"program": "The DFT code, in Gaussian basis sets, with all electrons and scalar relativity (X2C).", "structures": "Shapes, conformers and spins were searched with the learned potential OrbMol-v2. The lowest few of each spin were then relaxed in PBE0-D3(BJ), which also gave the harmonic vibrations. That used x2c-TZVPPall on C and H, and the energies' basis on other atoms.", "energies": "Single points on those structures, each with a search for lower electronic states, in x2c-TZVPPall (quadruple zeta from K on) with added diffuse functions, and with no counterpoise correction. Open shells are unrestricted, and so is a singlet where that lowers it. Each species has the spin that is lowest in ωB97M-V, which is the main method. ωB97M(2) is a double hybrid.", "CCSD(T)": "On restricted Hartree–Fock orbitals, in x2c-TZVPPall, plus MP2's change on going to x2c-QZVPPall with added diffuse functions. Hf to Hg instead have cc-pwCVTZ-PP and cc-pwCVQZ-PP, with core potentials. The valence is correlated, with any shells just under it, and the rest is frozen. It isn't extrapolated to a complete basis.", "thermal_terms": "An ideal gas at 1 bar, of rigid rotors with PBE0-D3(BJ)'s unscaled harmonic vibrations. The entropy of modes under about 100 cm⁻¹ is damped by Grimme's formula. Only one conformer counts, so entropies and free energies of floppy molecules are rough. All the methods share these terms, and the spin–orbit shift.", "charges_and_bond_orders": "Intrinsic charges and spin populations come from the DFT code's own form of intrinsic atomic orbitals, and bond orders are Wiberg–Mayer indices in similar orbitals.", "spin_orbit_coupling": "Only degenerate radicals' first-order lowering is counted, from their PBE0 orbitals, or for a free atom from the DFT code's built-in PBE atom."}, "check_against_measurements": "This reaction counts as unchecked, as the check had too few cases like it. On 30 measured exchange enthalpies (nearly all the mean, per ligand, of replacing all of a centre's halides, methyls or hydrides with HF or water), ωB97M-V is off by a mean of 5 kJ/mol (11%), and passes the marks that were set beforehand.", "check_of_the_search": "Of 139 random reactions that were searched again, with 2.5 times the effort and other random starts, 0 of 263 species and 2 of 32 saddles came out over 4 kJ/mol lower. The largest fall in a barrier was 41 kJ/mol (13%). The reaction enthalpies moved by a mean of 0.1 kJ/mol (0.04%). That leaves out 1 whose repeat hadn't ended.", "products_less_reactants": {"enthalpy_at_298_K_kJ_per_mol": {"ωB97M-V": -109.5, "PBE0-D3(BJ)": -105.3, "r²SCAN-D4": -112.7, "ωB97M(2)": -111.2, "CCSD(T)": -112.4}, "agreement": "The 5 values agree on its sign. They span 7 kJ/mol, or 7% of ωB97M-V's.", "its_parts_kJ_per_mol": {"ωB97M-V electronic energy": -111.9, "spin–orbit shift": 0.0, "PBE0-D3(BJ) zero-point energy": 6.0, "heating to 298 K": -3.5}, "PBE0-D3(BJ)_entropy_at_298_K_J_per_mol_K": -5, "ωB97M-V_Gibbs_energy_at_1_bar_kJ_per_mol": {"298 K": -108, "500 K": -109, "700 K": -110}, "D3(BJ)_dispersion's_part_of_PBE0's_value_kJ_per_mol": 3.8}, "barrier": {"path": "One step, in the reactant's spin, in which one molecule of the co-reactant binds to the centre, and passes a hydrogen to the leaving ligand's donor atom. No other mechanism was searched, and one may be faster. Any complex of the two reactants isn't calculated here. Where a Lewis acid meets a base such as NH3 or H2O, the barrier from their complex can be higher by 100 kJ/mol or more.", "search": "It's the lowest found in 32 tries with the learned potential OrbMol-v2, refined in PBE0-D3(BJ). Only the potential's own saddle, which lies close by, was followed downhill to both sides.", "check_against_measurements": "This kind of step is unchecked, as the check had no such case. A check on 9 measured activation energies (of β-hydride elimination from alkyls of B, Al and Ga, and of the decay of SiH4, Si2H6 and GeH4) missed its marks, as only 5 gave a saddle in PBE0. With ωB97M-V added for such saddles, 9 of the same cases give one, and ωB97M-V is off by a mean of 10 kJ/mol (6.3%), and most on Si2H6, whose saddle lies under its products. Its changes between like molecules are 83% off, and too few are clear for a verdict.", "from_the_separate_reactants_to_the_saddle_without_tunnelling": {"enthalpy_at_298_K_kJ_per_mol": {"ωB97M-V": 12.4, "PBE0-D3(BJ)": -1.4, "r²SCAN-D4": -8.1, "ωB97M(2)": 15.9, "CCSD(T)": 13.4}, "agreement": "The 5 values disagree on its sign. They span 24 kJ/mol, or 194% of ωB97M-V's.", "its_parts_kJ_per_mol": {"ωB97M-V electronic energy": 18.5, "spin–orbit shift": 0.0, "PBE0-D3(BJ) zero-point energy": -0.2, "heating to 298 K": -5.9}, "PBE0-D3(BJ)_entropy_at_298_K_J_per_mol_K": -155, "ωB97M-V_Gibbs_energy_at_1_bar_kJ_per_mol": {"298 K": 58, "500 K": 89, "700 K": 119}, "D3(BJ)_dispersion's_part_of_PBE0's_value_kJ_per_mol": -13.7}, "saddle_in_PBE0-D3(BJ)": {"imaginary_wavenumber_cm⁻¹": 1433, "breaking": [{"bond": "N–H", "length_Å": 1.319, "order": 0.42}, {"bond": "Al–C", "length_Å": 2.184, "order": 0.34}], "forming": [{"bond": "C–H", "length_Å": 1.443, "order": 0.36}, {"bond": "Al–N", "length_Å": 1.927, "order": 0.51}], "moving_hydrogen's_intrinsic_charge_e": 0.28, "centre's_intrinsic_charge_e": 1.15, "atoms_Å": "Al 0.000 0.000 0.000; C 2.354 -1.757 0.405; C 1.782 -0.668 -0.505; H 2.456 -1.413 1.438; H 1.710 -2.640 0.426; H 3.344 -2.097 0.085; H 1.729 -1.043 -1.534; H 2.479 0.178 -0.551; C 1.477 1.368 2.528; C 0.264 1.453 1.609; H 1.770 2.340 2.934; H 2.344 0.962 2.003; H 1.283 0.710 3.380; H 0.498 2.110 0.755; H -0.569 1.970 2.099; C -2.631 1.198 -0.649; C -1.317 0.721 -1.268; H -2.467 1.988 0.089; H -3.330 1.595 -1.391; H -3.152 0.386 -0.132; H -0.854 1.544 -1.827; H -1.523 -0.047 -2.024; N -0.806 -1.037 1.410; H -0.369 0.163 1.741; H -1.804 -1.166 1.490; H -0.327 -1.813 1.842"}}, "rates": {"method": "Transition-state theory for this one path, with no tunnelling or recrossing, for a free precursor molecule in 100 Pa of the co-reactant. It's capped where the step or its reverse would outrun the collisions of hard spheres 5 Å across. Where the two bind by over about 90 kJ/mol, most of the precursor can be held as their complex, and reacts more slowly than this. It's the forward rate alone, in the high-pressure limit, so a small molecule at a reactor's pressure can be far slower, and a surface far faster. The rates aren't checked against measurements, and an error of 10 kJ/mol changes one 8-fold at 300 °C. The methods share their entropies, whose error can be tenfold too, and isn't in the spread.", "200 °C": {"log10_of_the_rate_per_s": {"ωB97M-V": 0.6, "PBE0-D3(BJ)": 2.1, "r²SCAN-D4": 2.9, "ωB97M(2)": 0.2, "CCSD(T)": 0.5}, "spread_across_methods_in_powers_of_ten": 2.6, "in_ωB97M-V": {"set_by": "the saddle", "ΔH_kJ_per_mol": 13, "log10_of_the_prefactor_of_exp(−ΔH/RT)_per_s": 2.0}}, "300 °C": {"log10_of_the_rate_per_s": {"ωB97M-V": 1.0, "PBE0-D3(BJ)": 2.2, "r²SCAN-D4": 2.8, "ωB97M(2)": 0.7, "CCSD(T)": 0.9}, "spread_across_methods_in_powers_of_ten": 2.2, "in_ωB97M-V": {"set_by": "the saddle", "ΔH_kJ_per_mol": 13, "log10_of_the_prefactor_of_exp(−ΔH/RT)_per_s": 2.2}}, "400 °C": {"log10_of_the_rate_per_s": {"ωB97M-V": 1.3, "PBE0-D3(BJ)": 2.3, "r²SCAN-D4": 2.8, "ωB97M(2)": 1.0, "CCSD(T)": 1.2}, "spread_across_methods_in_powers_of_ten": 1.9, "in_ωB97M-V": {"set_by": "the saddle", "ΔH_kJ_per_mol": 14, "log10_of_the_prefactor_of_exp(−ΔH/RT)_per_s": 2.4}}}, "species": [{"species": "AlEt3", "name": "triethylaluminium", "formula": "C6H15Al", "spin": "singlet", "starts_relaxed": {"by the learned potential": 32, "by DFT, until clearly higher": 3}, "in_PBE0-D3(BJ)": {"bonds_to_the_centre": [{"ligand": "Et", "count": 3, "distances_Å": {"Al–C": 1.967}, "bond_order": 0.82, "relaxed_force_constant_N_per_m": 216, "ligand's_intrinsic_charge_e": -0.37}], "angles_degrees": {"C–Al–C": [120]}, "centre's_charge_e": {"intrinsic": 1.12, "Bader": 2.27}, "dipole_moment_D": 0.02, "highest_filled_level_eV": -6.91, "orbital_gap_eV": 6.44, "zero_point_energy_kJ_per_mol": 506.6, "entropy_at_298_K_J_per_mol_K": 437, "strongest_harmonic_infrared_bands_[cm⁻¹,km/mol]": [[652, 193], [3007, 70], [3030, 155], [3090, 109], [3102, 104]], "atoms_Å": "Al 0.000 0.000 0.000; C 2.726 -1.173 0.277; C 1.542 -1.016 -0.677; H 3.141 -0.205 0.565; H 2.434 -1.675 1.203; H 3.542 -1.755 -0.160; H 1.177 -2.004 -0.990; H 1.870 -0.548 -1.614; C -1.163 1.589 2.236; C 0.007 0.689 1.842; H -1.109 1.916 3.279; H -2.123 1.083 2.108; H -1.203 2.491 1.620; H 0.057 -0.178 2.516; H 0.959 1.208 2.010; C -1.438 -0.164 -2.606; C -1.563 0.302 -1.155; H -1.220 -1.233 -2.669; H -2.350 0.013 -3.183; H -0.625 0.350 -3.125; H -2.421 -0.189 -0.676; H -1.816 1.369 -1.119"}}, {"species": "NH3", "name": "ammonia", "formula": "H3N", "smiles": "N", "spin": "singlet"}, {"species": "AlEt2(NH2)", "name": "amidodiethylaluminium", "formula": "C4H12AlN", "spin": "singlet", "starts_relaxed": {"by the learned potential": 32, "by DFT, until clearly higher": 3}, "in_PBE0-D3(BJ)": {"bonds_to_the_centre": [{"ligand": "Et", "count": 2, "distances_Å": {"Al–C": 1.962}, "bond_order": 0.81, "relaxed_force_constant_N_per_m": 221, "ligand's_intrinsic_charge_e": -0.38}, {"ligand": "NH2", "count": 1, "distances_Å": {"Al–N": 1.775}, "bond_order": 0.98, "relaxed_force_constant_N_per_m": 376, "ligand's_intrinsic_charge_e": -0.4}], "angles_degrees": {"C–Al–C": [124], "C–Al–N": [118]}, "centre's_charge_e": {"intrinsic": 1.15, "Bader": 2.32}, "dipole_moment_D": 0.28, "highest_filled_level_eV": -6.96, "orbital_gap_eV": 6.53, "zero_point_energy_kJ_per_mol": 407.0, "entropy_at_298_K_J_per_mol_K": 397, "strongest_harmonic_infrared_bands_[cm⁻¹,km/mol]": [[425, 139], [688, 145], [818, 118], [3030, 95], [3090, 73]], "atoms_Å": "Al 0.000 0.000 0.000; C -1.350 -0.437 2.600; C -1.176 -1.017 1.197; H -0.395 -0.367 3.128; H -2.016 -1.042 3.223; H -1.770 0.571 2.570; H -2.154 -1.119 0.709; H -0.797 -2.045 1.260; C 1.339 0.441 -2.606; C 0.414 -0.511 -1.849; H 0.913 1.445 -2.675; H 2.307 0.541 -2.110; H 1.537 0.106 -3.629; H 0.845 -1.520 -1.834; H -0.531 -0.629 -2.394; N 0.740 1.484 0.633; H 1.357 2.090 0.116; H 0.608 1.848 1.563"}}, {"species": "C2H6", "name": "ethane", "formula": "C2H6", "smiles": "CC", "spin": "singlet"}], "run_times": ["search over shapes, conformers and spins, with the learned potential OrbMol-v2, 4 runs (4 to 22 atoms): 11 to 159 s each on 4 vCPUs (AMD EPYC, Intel Xeon).", "PBE0-D3(BJ) relaxations and vibrations, in the DFT code, 2 runs (18 to 22 atoms): 84 to 85 s each on 8 vCPUs (AMD EPYC).", "single points in four functionals, with PBE0's charges and bond orders, in the DFT code, 3 runs (18 to 26 atoms): 46 to 85 s each on 8 vCPUs (AMD EPYC).", "PBE0-D3(BJ) relaxations and vibrations, in the DFT code, 2 runs (4 to 8 atoms): 7 to 12 s each on 4 vCPUs (AMD EPYC).", "single points in four functionals, with PBE0's charges and bond orders, in the DFT code, 2 runs (4 to 8 atoms): 15 to 19 s each on 4 vCPUs (AMD EPYC).", "CCSD(T) in a triple-zeta basis, and MP2 in a quadruple-zeta one, in the DFT code, 2 runs (18 to 22 atoms): 104 to 281 s each on 16 vCPUs (AMD EPYC).", "CCSD(T) in a triple-zeta basis, and MP2 in a quadruple-zeta one, in the DFT code, 2 runs (4 to 8 atoms): 3 to 8 s each on 4 vCPUs (AMD EPYC).", "search for the saddle point, with the learned potential OrbMol-v2 (26 atoms): 748 s on 4 vCPUs (AMD EPYC).", "PBE0-D3(BJ) saddle search and vibrations, in the DFT code (26 atoms): 71 s on 8 vCPUs (AMD EPYC).", "CCSD(T) in a triple-zeta basis, and MP2 in a quadruple-zeta one, in the DFT code (26 atoms): 308 s on 32 vCPUs (AMD EPYC)."]}